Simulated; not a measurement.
{"formula": "MgPd12Ga3", "space_group": "P4/mmm", "property": "Bader charges", "method": {"name": "r²SCAN, with Bader's analysis of the density", "program": "our DFT code", "known_error": "In our tests on over 100 crystals, our DFT code's and VASP's mean charges of an element differed by 0.01 e in the median, and by about 0.3 e at most, in perchlorates, where our DFT code's match a calculation with all the electrons."}, "notes": ["Sites are numbered by element in the order of the structure's list, and are given only where an element's atoms differ by 0.05 e or more.", "A Bader charge is not an oxidation state: in a salt it's usually smaller, and in an alloy it also counts how the atoms share the space.", "Our own script averages the atoms' charges, and gives any maximum of the density on a bond between two like atoms of a non-metal or metalloid to those atoms.", "Electrons between the atoms, as in an electride, count as an atom's unless the density has a maximum there."], "values": {"mean_charges_e": {"Mg": 1.62, "Pd": -0.31, "Ga": 0.7}, "charges_of_unlike_sites_e": {"Pd1": -0.57, "Pd2": -0.23, "Pd3": -0.22, "Pd4": -0.39, "Pd5": -0.23}, "mean_basin_volumes_Å3": {"Mg": 5.4, "Pd": 16.3, "Ga": 11.9}}, "structure": {"cell": {"a": 3.909, "c": 15.48}, "sites": [["Mg", "1a", 0, 0, 0], ["Pd", "1c", 0.5, 0.5, 0], ["Pd", "1d", 0.5, 0.5, 0.5], ["Pd", "2h", 0.5, 0.5, 0.252], ["Pd", "4i", 0, 0.5, 0.1291], ["Pd", "4i", 0, 0.5, 0.3758], ["Ga", "1b", 0, 0, 0.5], ["Ga", "2g", 0, 0, 0.252]], "relaxed_in": "r²SCAN", "starting_structure": "a calculated one from the Alexandria database"}, "ground_state": {"method": "r²SCAN", "program": "our DFT code", "energy_above_hull_meV_per_atom": 51, "magnetic_order": "none"}, "run_times": {"this_property": ["Our DFT code, r²SCAN single point with Bader charges (16 atoms, 864 k-points): 43 s on 16 vCPUs (Intel Xeon)."]}}